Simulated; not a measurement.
{"formula": "Ru2VSi", "space_group": "Fm-3m", "property": "relaxed structure and ground state", "method": {"name": "PBE+D3", "program": "dft", "in_general": "The crystal is relaxed with density functional theory in a plane-wave PAW code, using PBE+D3, with spin. That is PBE, a GGA functional, with the D3(BJ) correction for dispersion forces. DFT starts from a learned potential's guess (PET-MAD or PET-OMat) where that lies near the starting structure, and from the starting structure too where the guess goes far. A few collinear magnetic orders are tried wherever a moment survives, and the relaxation keeps the starting symmetry unless such an order lowers it. All this is at 0 K, for perfectly ordered crystals, without zero-point energy, spin–orbit coupling or a Hubbard U."}, "values": {"volume_Å3_per_atom": 12.66, "density_g_per_cm3": 9.22, "formation_energy_eV_per_atom": -0.611, "band_gap_eV": 0.0, "magnetic_order": "antiferromagnetic", "net_spin_moment_μB_per_formula_unit": 0.0, "largest_atomic_spin_moment_μB": 0.77}, "structure": {"cell": {"a": 5.872}, "sites": [["Ru", "8c", 0.25, 0.25, 0.25], ["V", "4a", 0, 0, 0], ["Si", "4b", 0.5, 0.5, 0.5]], "relaxed_in": "PBE+D3", "starting_structure": "a calculated one from the Materials Project", "before_relaxation": {"space_group": "Fm-3m", "cell": {"a": 5.907}, "sites": [["Ru", "8c", 0.25, 0.25, 0.25], ["V", "4a", 0, 0, 0], ["Si", "4b", 0.5, 0.5, 0.5]]}}, "notes_on_the_results": {"notes": ["Relaxed Ru₂VSi: space group Fm-3m, 4 atoms in the primitive cell, 12.66 Å³ per atom, 9.22 g/cm³", "Neighbours: Ru has 4 V at 2.54 Å, 4 Si at 2.54 Å and 6 Ru at 2.94 Å. V has 8 Ru at 2.54 Å and 6 Si at 2.94 Å. Si has 8 Ru at 2.54 Å and 6 V at 2.94 Å.", "Formation energy: −0.611 eV per atom, from hcp Ru (space group P6_3/mmc), bcc V (space group Im-3m) and Si (space group Fd-3m).", "Magnetism: antiferromagnetic, with no net moment. Spins are opposed in 2/3 of the V–V pairs at 4.15 Å and in none at 5.87 Å. The spins form alternating (100) layers, 2.9 Å apart. The moments within atomic spheres, whose radii are about 0.4 of each atom's shortest bond and so grow with it, are V ±0.77 μB.", "This is the lowest state found from five collinear starts. On the structure relaxed from parallel spins, rougher runs with fewer k-points give the states these energies in meV per V, by the share of V–V pairs that are opposed: this order (2/3 at 4.15 Å and none at 5.87 Å), −11.5; parallel, 0; half at 4.15 Å and all at 5.87 Å, +1.1; 2/3 at 4.15 Å and 1/3 at 5.87 Å, +4.6. With each relaxed and with the full k-points, this state lies 13.4 meV per V below parallel spins. The list leaves out the state without moments, which lies at +52.", "Band gap (PBE+D3): none, so it is a metal. The density of states at the Fermi level, averaged over about 0.1 eV, is 0.56 per eV per atom."]}, "run_times": {"this_calculation": ["The learned potential PET-OMat, first guess at the structure, which DFT may not use (4 atoms): 7 s on 4 vCPUs (Intel Xeon).", "PBE+D3 single point, 9 runs: from 4 s (4 atoms, 9×9×9 k-mesh, light settings) to 41 s (16 atoms, 216 k-points, spin-polarised, light settings) on 4 vCPUs, summing to 2.3 min.", "PBE+D3 relaxation, 2 runs (4 atoms, spin-polarised): 10 s (9×9×9 k-mesh, 5 steps) and 19 s (16×16×16 k-mesh, 4 steps) on 4 vCPUs (AMD EPYC).", "PBE+D3 relaxation (8 atoms, 2,048 k-points, spin-polarised, 4 steps): 16 s on 16 vCPUs (AMD EPYC).", "PBE+D3 single point with band energies (8 atoms, 2,048 k-points, bands at 207 k-points, spin-polarised): 21 s on 16 vCPUs (Intel Xeon).", "s-dftd3, D3 dispersion energies at several volumes (4 atoms): 1 s on 4 vCPUs (Intel Xeon).", "Together these used 21 vCPU-minutes."]}}